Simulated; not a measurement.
{"formula": "Ce3PdPt2InSn2", "space_group": "Amm2", "property": "electric field gradients and quadrupole couplings", "method": {"name": "r²SCAN", "program": "our DFT code", "known_error": "These runs use our DFT code's usual PAW data, as the ground state did."}, "notes": ["The gradients are for atoms at rest. Vzz is the tensor's principal value of largest size. A coupling is the size of eQVzz/h, for the isotope's tabulated quadrupole moment Q (Stone, IAEA, INDC(NDS)-0833, 2021). A site's number counts its element's sites in the structure's order.", "Spin–orbit coupling is left out, which can move the gradients at and beside Ce, Pt, In and Sn. In our tests it moved some heavy elements' by next to nothing, and Bi's in Bi₂Se₃ by over half.", "We haven't compared a gradient at Pt with measurement, so the known error doesn't cover it.", "The gradients are those of the magnetic state, whose order, uneven filling of the orbitals or slight distortion can give a site a gradient or an asymmetry that the structure's symmetry forbids. Where it makes a site's atoms differ, the largest is given. An NQR line leaves out the hyperfine field of that order, which would split it.", "The remaining notes are on the crystal's structure and ground state.", "r²SCAN leaves the 4f electron of trivalent Ce at the Fermi level, which can make an insulator a metal. A partly filled 4f shell has several states in r²SCAN, and a calculation can end in one that is up to 0.1 eV per atom above the lowest.", "r²SCAN can give a metal moments that are too large, or that the real one lacks, and can choose the wrong order."], "caution": "Some of these results are doubtful; see the notes after them.", "structure": {"cell": {"a": 4.16, "b": 13.19, "c": 7.601}, "sites": [["Ce", "2a", 0, 0, 0], ["Ce", "4d", 0, 0.2088, 0.3709], ["Pd", "2a", 0, 0, 0.5875], ["Pt", "4e", 0.5, 0.166, 0.0809], ["In", "2b", 0.5, 0, 0.3336], ["Sn", "4e", 0.5, 0.1243, 0.7031]], "relaxed_in": "r²SCAN", "starting_structure": "a calculated one from the Open Quantum Materials Database"}, "values": {"sites": {"Ce1": {"Vzz_1e21_V_per_m2": null}, "Ce2": {"Vzz_1e21_V_per_m2": null}, "Pd": {"Vzz_1e21_V_per_m2": -1.3, "asymmetry": 0.05, "isotope": "105Pd", "quadrupole_coupling_size_MHz": 20.8, "highest_NQR_line_MHz": 6.24}, "Pt": {"Vzz_1e21_V_per_m2": 43.9, "asymmetry": 0.1, "Vzz_axis": "along a"}, "In": {"Vzz_1e21_V_per_m2": 5.54, "asymmetry": 0.16, "isotope": "115In", "quadrupole_coupling_size_MHz": 103, "highest_NQR_line_MHz": 17.2}, "Sn": {"Vzz_1e21_V_per_m2": 11.2, "asymmetry": 0.67}}}, "ground_state": {"method": "r²SCAN", "program": "our DFT code", "energy_above_hull_meV_per_atom": null, "magnetic_order": "antiferromagnetic", "kind_of_order_is_decided_in_this_method": false}, "notes_on_the_results": {"notes": ["In 10²¹ V/m², Vzz comes out as −5.14 (asymmetry 0.09) at Ce1 and −5.76 (asymmetry 0.20) at Ce2. That isn't given as a value, since the f shell may be partly filled, and this calculation can't be relied on for which of its orbitals are filled.", "By Löwdin's projections in our DFT code, Pt's d orbitals hold 8.99 electrons, and dxy + dx²−y² − (dxz + dyz)/2 − dz² is +0.03, with z along the axis of Vzz. These counts move charge from anions to cations, so they compare only between sites with like neighbours, and to about 0.03 electron. A positive imbalance makes Vzz more positive, but uneven p orbitals, which aren't counted, often outweigh it.", "The gradient at Pd and Pt is what is left of large parts that cancel. In our repeats of gradients over 0.3 × 10²¹ V/m² that passed our other checks, our DFT code's and VASP's sizes differed by over a quarter at 3 of 36 sites of Pd.", "At Pd, In and Sn, a coarser mesh of k-points may change the gradient by up to a quarter, or by 0.04 × 10²¹ V/m² where it is small.", "The remaining notes are on the crystal's structure and ground state.", "The magnetic order is undecided, since the lowest states are too close to rank with confidence.", "We don't give the energy above the hull, which is in doubt."]}, "run_times": {"this_property": ["Our DFT code, r²SCAN single point with electric field gradients (18 atoms, 480 k-points, spin-polarised): 4.1 min on 16 vCPUs (Intel Xeon).", "Our DFT code, r²SCAN single point with electric field gradients on a coarser k-mesh as a check (18 atoms, 240 k-points, spin-polarised): 2.7 min on 16 vCPUs (Intel Xeon).", "Our DFT code, r²SCAN single point (18 atoms, 240 k-points, spin-polarised): 2.2 min on 16 vCPUs (AMD EPYC).", "Together these used 2.4 vCPU-hours."]}}